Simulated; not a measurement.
{"formula": "LaFeBN", "space_group": "P4/nmm", "property": "optical response and colour of a metal", "method": {"name": "r²SCAN", "program": "dft", "known_error": "In our tests on 21 metals, its reflectance near 633 nm missed the measured one by 4 percentage points in the median, but by 19 to 28 in copper, TiN and AuAl₂, and in an earlier test by 38 in VN."}, "notes": ["The spectrum is that of independent particles, without local fields or spin–orbit coupling. The free electrons' damping isn't calculated, but taken as 0.1 eV. The transitions between bands are smeared by 0.1 eV, and their lifetimes, which would smooth peaks and dips, are left out.", "A reflectance is a flat surface's at normal incidence, and the colour is that of its mirror reflection in daylight. They and ε are means over polarisations. The film is free-standing and has that mean ε, and the sunlight is AM1.5G. The sphere is far smaller than the wavelength, and a value for a range is a mean over photon energy. The dip is the lowest clear local minimum from 390 to 750 nm, and its place is only rough.", "These are the figures of the magnetic order that is given, and can change much with that order. The plasma energy and colour can be far off if the moments are false. r²SCAN misplaces the f levels of La, so the transitions from or to them are unreliable.", "The lowest plasmon is taken as the first energy at which ε₁ rises through zero with an ε₂ under 2, or under 5 if that zero is sharp. The strongest peak of energy loss can lie far higher. Over 8 eV ε₁ often grazes zero, so the plasmon can be many eV wide, and another zero could have counted. Its energy hasn't been tested against measurement.", "The remaining notes are on the crystal's structure and ground state.", "r²SCAN can give a metal moments that are too large, or that the real one lacks, and can choose the wrong order.", "r²SCAN puts the magnetic metals Cr, Fe and Co too low in energy beside many of their compounds, so this crystal's energy above the hull may be too high."], "structure": {"origin_choice": 2, "cell": {"a": 3.652, "c": 8.02}, "sites": [["La", "2c", 0.25, 0.25, 0.3283], ["Fe", "2a", 0.75, 0.25, 0], ["B", "2c", 0.25, 0.25, 0.8348], ["N", "2c", 0.25, 0.25, 0.6539]], "relaxed_in": "r²SCAN", "starting_structure": "a calculated one from the Alexandria database"}, "values": {"unscreened_plasma_energy_of_free_electrons_eV": 2.7, "least_unscreened_plasma_energy_over_polarisations_eV": 1.55, "polarisation_of_plasmon_and_onset": "across c", "lowest_plasmon_eV": 13.61, "interband_onset_eV": null, "reflectance_percent": {"450 nm": 40, "550 nm": 46, "633 nm": 43, "650 nm": 41}, "permittivity_at_633_nm": {"ε1": 5.5, "ε2": 13}, "dip_in_reflectance": {"wavelength_nm": 670, "reflectance_percent": 40}, "interband_ε2": {"0.5 eV": 45, "0.75 eV": 30, "1 eV": 27, "1.25 eV": 18, "1.5 eV": 12, "2 eV": 14, "3 eV": 9.5, "5 eV": 5.5}, "colour_CIELAB": {"L*": 73, "a*": -4, "b*": 5, "C*": 7}, "sunlight_absorbed_by_an_opaque_piece_percent": 52, "daylight_through_a_10_nm_film_percent": 32, "width_of_hyperbolic_range_eV": 0.0, "absorption_of_a_small_sphere_in_water_um2_per_um3": {"400 to 700 nm": 19, "700 to 1350 nm": 8.3}, "mean_interband_ε2_from_800_to_2500_nm": 24}, "ground_state": {"method": "r²SCAN", "program": "dft", "energy_above_hull_meV_per_atom": 83, "magnetic_order": "antiferromagnetic"}, "notes_on_the_results": {"notes": ["The free electrons' plasma energy is 2.70 eV (3.1 across c and 1.6 along c). The plasmon is given for light polarised across c, where the crystal conducts best. That polarisation's ε₁ first rises through zero at 1.39 eV, but with an ε₂ of 13 that is too damped to count as a plasmon. The lowest zero that is sharp, or has little loss, is the plasmon at 13.61 eV.", "Up to 8 eV, the mean ε₂ of the transitions between bands has a local peak of 6.5 at 7.4 eV. For light polarised across c, the ε₂ of the transitions between bands is already over 1 at 0.3 eV, the lowest energy that is looked at, so no onset is given. A clear window, in which it stays under 1 just above the plasmon, is looked for only where the plasmon lies under 5 eV.", "At 633 nm, depending on the polarisation, it reflects 44% across c and 39% along c, a contrast of 5 points.", "Between 0.5 and 5 eV, a small sphere of it in water absorbs with its most prominent peak at 3.92 eV, where its cross-section for each volume is 50 μm² per μm³ and ε is −1.6 + 5.2i for the polarisation that absorbs most. The sphere's plasmon needs ε₁ near −3.5 and a small ε₂.", "From 3.18 eV to 4.25 eV, ε₁ is negative for one polarisation and positive for another, and that is the widest of several such stretches. But to count as hyperbolic it has to be larger in size than ε₂ in both, and no such range is 0.05 eV wide. Within that stretch it comes nearest at 3.80 eV, where ε is 1.9 + 5.6i across c and −2.9 + 6.0i along c."]}, "run_times": {"this_property": ["r²SCAN single point with independent-particle optics (16 atoms, 392 k-points, 207 bands, k·p interpolation between the k-points, spin-polarised): 2.4 min on 16 vCPUs (AMD EPYC)."]}}